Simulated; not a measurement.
{"formula": "Sr2MnTiO6", "space_group": "Pm-3m", "property": "effective masses", "method": {"name": "r²SCAN+U without spin–orbit coupling or phonons, as the bare bands' conductivity masses, averaged over each edge's carriers at 300 K", "program": "The DFT code and BoltzTraP2 26.3.1", "known_error": "We have no test on magnets, whose masses depend strongly on the functional and the U."}, "notes": ["The distance to the next band is the least at one k-point, among the states within 0.1 eV of the edge.", "A density-of-states mass is that of one band with both spins which would hold as many carriers.", "The moments are held in their order, which a real crystal may have lost at 300 K. Another order, even of nearly the same energy, can halve or double a heavy mass.", "These masses can depend strongly on the U, and with the same U two codes differed by a quarter in one of our tests. Real carriers in such a crystal may hop as small polarons, which are left out.", "The remaining notes are on the crystal's structure and ground state.", "In our tests on oxides, the gap in r²SCAN with a U missed measured ones by 0.5 eV on average, and was about as often too wide as too narrow.", "r²SCAN+U can choose the wrong magnetic order, or give one to a crystal that really has none."], "caution": "Some of these results are doubtful; see the notes after them.", "structure": {"cell": {"a": 7.71}, "sites": [["Sr", "8g", 0.247, 0.247, 0.247], ["Mn", "1a", 0, 0, 0], ["Mn", "3d", 0.5, 0, 0], ["Ti", "1b", 0.5, 0.5, 0.5], ["Ti", "3c", 0, 0.5, 0.5], ["O", "6e", 0.2489, 0, 0], ["O", "6f", 0.2489, 0.5, 0.5], ["O", "12h", 0.2455, 0.5, 0]], "relaxed_in": "r²SCAN+U (U = 1.7 eV on Mn and 1.4 eV on Ti)", "starting_structure": "a calculated one from the Materials Project"}, "values": {"electron_mass_mₑ": 0.53, "electron_density_of_states_mass_mₑ": 1.6, "effective_density_of_conduction_states_at_300_K_per_cm3": 5.1e+19, "conduction_bottom_at": "Γ", "distance_to_the_next_conduction_band_of_its_spin_eV": 0.0, "distance_to_the_conduction_bottom_of_the_other_spin_eV": 0.02, "hole_mass_mₑ": 1.9, "hole_density_of_states_mass_mₑ": 3.6, "effective_density_of_valence_states_at_300_K_per_cm3": 1.7e+20, "valence_top_at": "Γ", "distance_to_the_next_valence_band_of_its_spin_eV": 0.0, "distance_to_the_valence_top_of_the_other_spin_eV": 0.07}, "ground_state": {"method": "r²SCAN+U", "program": "dft", "energy_above_hull_meV_per_atom": 16, "magnetic_order": "ferrimagnetic"}, "notes_on_the_results": {"notes": ["Two bands of one spin meet at the conduction bottom, to within 5 meV.", "Three bands of one spin meet at the valence top, to within 5 meV.", "The gap of these bands, 0.91 eV, is well under HSE06's, 1.95, but HSE06 can overstate the gaps of such compounds, so either may be the nearer.", "The remaining notes are on the crystal's structure and ground state.", "The crystal lies 16 meV per atom above another structure of this formula, one from the Materials Project in space group Fm-3m."]}, "run_times": {"this_property": ["r²SCAN+U single point with band energies, 8 runs (40 atoms, 128 k-points, spin-polarised): from 31 s (bands at 10 k-points) to 2.1 min (bands at 160 k-points) on 16 vCPUs, summing to 11 min.", "BoltzTraP2, band interpolation and Boltzmann transport (40 atoms, 22 bands, 400 irreducible k-points): 6 s on 4 vCPUs (AMD EPYC).", "Together these used 2.9 vCPU-hours."]}}